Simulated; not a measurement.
{"formula": "Ga2S3", "space_group": "Imm2", "property": "Seebeck coefficient against doping and temperature", "of": {"carriers": "holes"}, "method": {"name": "Boltzmann equation at a constant relaxation time, on HSE06's bands with spin–orbit coupling, as our own script fitted them to its levels and r²SCAN's", "program": "The DFT code and BoltzTraP2 26.3.1", "known_error": "In our only tests with gaps over 1 eV in r²SCAN, on three oxides and TiCoSb, whose gaps reach 2.2 eV, it fell short of all 14 measured coefficients, typically by a third."}, "notes": ["BoltzTraP2 interpolated the bands from 196 k-points that symmetry leaves distinct, and misses further points near the edges by about 1 meV.", "Each mass is that of one parabolic band with as many holes and the same conductivity or Seebeck coefficient.", "While one sign of carrier conducts, the coefficient depends on how the relaxation time changes with energy, and not on its length. The second set of values has scattering in proportion to the density of states, which in doped crystals missed measurements by more, nearly always falling short, and sometimes had the wrong sign.", "The highest power factor is sought among the dopings of 10¹⁷ to 10²¹ per cm³ that give the coefficient the carriers' own sign, and leave the Fermi level within 0.5 eV of the gap.", "Doping only moves the Fermi level in the static crystal's bands, which is crude at 10²¹ per cm³. Phonon drag and polarons are left out, and whether the crystal can be so doped or so heated isn't calculated.", "The remaining notes are on the crystal's structure and ground state.", "The gap in r²SCAN is typically 20 to 30% too narrow, by our tests."], "caution": "Some of these results are doubtful; see the notes after them.", "structure": {"cell": {"a": 3.677, "b": 11.139, "c": 5.365}, "sites": [["Ga", "4d", 0, 0.1592, 0], ["S", "2a", 0, 0, 0.2434], ["S", "4d", 0, 0.3337, 0.236]], "relaxed_in": "r²SCAN", "starting_structure": "a calculated one from the Alexandria database"}, "values": {"net_doping_per_cm3": [1e+18, 1e+19, 1e+20, 1e+21], "seebeck_coefficient_microvolt_per_K": {"300 K": [573, 376, 191, 62], "600 K": [670, 472, 278, 107], "900 K": [718, 520, 323, 136]}, "seebeck_coefficient_with_scattering_by_density_of_states_microvolt_per_K": {"300 K": [512, 316, 137, 31], "600 K": [610, 412, 221, 81], "900 K": [673, 475, 282, 123]}, "seebeck_coefficient_by_axis_microvolt_per_K": {"a": {"300 K": [576, 379, 194, 66], "600 K": [677, 479, 285, 114], "900 K": [726, 527, 330, 143]}, "b": {"300 K": [549, 352, 163, 13], "600 K": [618, 420, 223, 33], "900 K": [651, 453, 254, 54]}, "c": {"300 K": [567, 370, 183, 31], "600 K": [642, 443, 247, 51], "900 K": [671, 472, 274, 68]}}, "conductivity_over_relaxation_time_1e18_per_ohm_m_s": {"300 K": [0.027, 0.27, 2.7, 24], "600 K": [0.026, 0.26, 2.5, 23], "900 K": [0.024, 0.24, 2.3, 21]}, "conductivity_over_relaxation_time_by_axis_1e18_per_ohm_m_s": {"a": {"300 K": [0.067, 0.67, 6.7, 65], "600 K": [0.066, 0.65, 6.5, 62], "900 K": [0.063, 0.63, 6.2, 59]}, "b": {"300 K": [0.0064, 0.063, 0.59, 2.7], "600 K": [0.0044, 0.044, 0.41, 2.2], "900 K": [0.0031, 0.031, 0.29, 1.7]}, "c": {"300 K": [0.0081, 0.081, 0.8, 5.7], "600 K": [0.0068, 0.068, 0.65, 4.4], "900 K": [0.0052, 0.052, 0.51, 3.5]}}, "fermi_level_below_the_valence_band_top_eV": {"300 K": [-0.11, -0.04, 0.03, 0.17], "600 K": [-0.27, -0.15, -0.02, 0.16], "900 K": [-0.46, -0.28, -0.1, 0.14]}, "conductivity_mass_in_electron_masses": {"300 K": [1.0, 1.0, 1.0, 1.2], "600 K": [1.1, 1.1, 1.1, 1.2], "900 K": [1.2, 1.2, 1.2, 1.3]}, "seebeck_mass_in_electron_masses": {"300 K": [1.9, 1.9, 1.9, 2.1], "600 K": [2.0, 2.0, 2.0, 2.0], "900 K": [1.9, 1.9, 1.9, 1.8]}, "highest_power_factor_over_relaxation_time_1e10_W_per_m_K2_s": {"300 K": 11, "600 K": 29, "900 K": 42}, "doping_at_that_power_factor_per_cm3": {"300 K": 4e+20, "600 K": 5e+20, "900 K": 7e+20}, "seebeck_coefficient_at_that_power_factor_microvolt_per_K": {"300 K": 108, "600 K": 149, "900 K": 169}, "gap_of_these_bands_eV": 2.59}, "ground_state": {"method": "r²SCAN", "program": "dft", "energy_above_hull_meV_per_atom": 0, "magnetic_order": "none"}, "notes_on_the_results": {"notes": ["The bands are r²SCAN's, corrected by a fit to HSE06's own levels at 63 k-points. Near the edges the fit misses a point that is left out of it by about 2 meV, on average.", "The bands have a gap of 2.59 eV, against a gap of 1.95 eV in r²SCAN with spin–orbit coupling.", "Within 0.3 eV of their top, the valence bands have maxima at the zone-boundary point k = (0, 1, 0) (one valley). Here k is in the reciprocal axes of the conventional cell. Valleys with a barrier of under 15 meV between them count as one.", "The values without an axis are for grains of all orientations side by side. It can conduct under 5% as well along b as it does at best, so the coefficient there is of little use."]}, "run_times": {"this_property": ["r²SCAN+SOC single point with band energies, 2 runs (5 atoms, 72 k-points): 9 s (bands at 66 k-points) and 9 s (bands at 114 k-points) on 16 vCPUs (AMD EPYC).", "r²SCAN+SOC single point with band energies, 3 runs (5 atoms, 72 k-points): from 8 s (bands at 15 k-points) to 14 s (bands at 37 k-points) on 4 vCPUs, summing to 32 s.", "Gaussian-process model of a hybrid's correction to the bands, 3 runs: 1 s each on 4 vCPUs (Intel Xeon), summing to 3 s.", "HSE06+SOC single point with band energies, 2 runs (5 atoms, 48 k-points, light settings): 29 s (bands at 20 k-points) and 48 s (bands at 28 k-points) on 16 vCPUs (AMD EPYC).", "BoltzTraP2, band interpolation and Boltzmann transport (5 atoms, 12 bands, 196 irreducible k-points): 8 s on 4 vCPUs (Intel Xeon).", "BoltzTraP2, band interpolation and search for valleys (5 atoms, 12 bands, 196 irreducible k-points): 4 s on 4 vCPUs (Intel Xeon).", "Together these used 28 vCPU-minutes."]}}